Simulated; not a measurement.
{"formula": "TaB", "space_group": "Cmcm", "property": "Bader charges", "method": {"name": "r²SCAN, with Bader's analysis of the density", "program": "our DFT code", "known_error": "In our tests on over 100 crystals, our DFT code's and VASP's mean charges of an element differed by 0.01 e in the median, and by about 0.3 e at most, in perchlorates, where our DFT code's match a calculation with all the electrons."}, "notes": ["A Bader charge is not an oxidation state: in a salt it's usually smaller, and in an alloy it also counts how the atoms share the space.", "Our own script averages the atoms' charges, and gives any maximum of the density on a bond between two like atoms of a non-metal or metalloid to those atoms.", "Electrons between the atoms, as in an electride, count as an atom's unless the density has a maximum there.", "The values leave out spin–orbit coupling."], "values": {"mean_charges_e": {"Ta": 1.14, "B": -1.14}, "mean_basin_volumes_Å3": {"Ta": 12.9, "B": 9.6}}, "structure": {"cell": {"a": 3.279, "b": 8.683, "c": 3.155}, "sites": [["Ta", "4c", 0, 0.1455, 0.25], ["B", "4c", 0, 0.44, 0.25]], "relaxed_in": "r²SCAN", "starting_structure": "a measured one from the Crystallography Open Database"}, "ground_state": {"method": "r²SCAN", "program": "our DFT code", "energy_above_hull_meV_per_atom": 0, "magnetic_order": "none"}, "run_times": {"this_property": ["Our DFT code, r²SCAN single point with Bader charges (4 atoms, 4,480 k-points): 24 s on 4 vCPUs (Intel Xeon)."]}}